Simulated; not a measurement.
{"formula": "Ta2Co", "space_group": "I4/mcm", "property": "lattice thermal conductivity", "of": {"temperature_K": 300}, "method": {"name": "the phonons' Boltzmann equation with three-phonon, four-phonon and isotope scattering but none by electrons, and wave-like tunnelling between branches, on forces from r²SCAN", "program": "The DFT code, phono3py 4.13 and FourPhonon 1.3, with our own scripts for the force constants", "known_error": "In our test on six metals, against the lattice's part in published calculations that have the electrons' scattering, three came within 15% and three were about 2 to 4 times too high, and four carbides and nitrides that we checked for their high values were 4 to 9 times too high."}, "notes": ["The conductivity is a mean over directions, for the perfect lattice as it is at 0 K, whether or not that survives to this temperature.", "The force constants were fitted to the forces in 108 randomly displaced supercells, without the long-range forces of Born charges, which need a gap.", "In r²SCAN the crystal has no gap, or one of under 0.1 eV. Heat that electrons carry, which is most of a good metal's, is left out, and so is their scattering of phonons. In our test, InAs, InSb and black phosphorus, whose calculated gaps are under 0.1 eV, came within 13% of their measured conductivities. Cu, TiC and θ-TaN came within 15% of the lattice's part in published calculations that have that scattering, but W was 4 times as high. Al was about 2 to 3.5 times as high as published even without it.", "The strongest bonds set the cubic forces' share, which says little of a loosely held atom.", "The carriers' medians are weighted by the heat that each mode carries, and that of the free path needn't be the product of the other two. These medians follow whichever modes still carry the heat, so more scattering can raise them.", "Branches are counted from the lowest at each wavevector.", "The phonons' mesh has 2,106 wavevectors, and a listed mode's share of the heat is that of all its equivalent wavevectors together. The modes nearest Γ also stand for the longer waves that the mesh misses, so their shares, and those of the lowest frequencies, depend on the mesh.", "The grains' walls are taken to scatter every phonon.", "The heat capacity and the diffusivity too are the vibrations' alone.", "The supercells' electrons are smeared by 0.2 eV, which weakens any anomaly that comes from the Fermi surface.", "Wavevectors q are in the reciprocal axes of the conventional cell.", "The values leave out spin–orbit coupling."], "caution": "Some of these results are doubtful; see the notes after them.", "structure": {"cell": {"a": 6.079, "c": 4.965}, "sites": [["Ta", "8h", 0.1614, 0.6614, 0], ["Co", "4a", 0, 0, 0.25]], "relaxed_in": "r²SCAN", "starting_structure": "a measured one from the Crystallography Open Database"}, "values": {"conductivity_W_per_m_K": 19, "conductivity_by_axis_W_per_m_K": {"a": 14, "b": 14, "c": 28}, "isotopically_pure_conductivity_W_per_m_K": 19, "conductivity_in_100_nm_grains_W_per_m_K": 11, "lattice_thermal_diffusivity_mm2_per_s": 7.3, "isochoric_heat_capacity_MJ_per_m3_K": 2.57, "heat_carriers": {"median_free_path_nm": 36, "median_speed_km_per_s": 2.3, "median_lifetime_ps": 19, "percent_of_heat_capacity_that_carries_half_the_heat": 3.4}, "frequency_below_which_heat_is_carried_cm-1": {"50%": 76, "90%": 244}, "percent_of_heat_by_frequency_cm-1": {"0 to 50": 33, "50 to 100": 31, "100 to 150": 13, "150 to 200": 5, "200 to 250": 8, "250 to 300": 9, "over 300": 1}, "percent_of_heat_by_branch": {"1": 16, "2": 22, "3": 26, "4": 2, "5": 1, "6": 2, "7 to 18": 32}, "modes_that_carry_the_most_heat": [{"branch": 3, "at": "q = (1/9, 0, 0)", "equivalent_wavevectors": 4, "frequency_cm-1": 29, "speed_km_per_s": 4.7, "lifetime_ps": 180, "percent_of_heat": 3.6}, {"branch": 3, "at": "q = (1/9, 0, 1/13)", "equivalent_wavevectors": 8, "frequency_cm-1": 37, "speed_km_per_s": 4.5, "lifetime_ps": 98, "percent_of_heat": 3.0}, {"branch": 3, "at": "q = (0, 0, 1/13)", "equivalent_wavevectors": 2, "frequency_cm-1": 26, "speed_km_per_s": 4.9, "lifetime_ps": 320, "percent_of_heat": 2.8}, {"branch": 2, "at": "q = (1/9, 0, 0)", "equivalent_wavevectors": 4, "frequency_cm-1": 14, "speed_km_per_s": 2.3, "lifetime_ps": 390, "percent_of_heat": 1.9}, {"branch": 2, "at": "q = (1/9, 0, 1/13)", "equivalent_wavevectors": 8, "frequency_cm-1": 21, "speed_km_per_s": 2.5, "lifetime_ps": 180, "percent_of_heat": 1.8}, {"branch": 3, "at": "q = (1/9, 1/9, 1/13)", "equivalent_wavevectors": 8, "frequency_cm-1": 46, "speed_km_per_s": 4.5, "lifetime_ps": 54, "percent_of_heat": 1.4}, {"branch": 3, "at": "q = (1/9, 1/9, 0)", "equivalent_wavevectors": 4, "frequency_cm-1": 40, "speed_km_per_s": 4.6, "lifetime_ps": 83, "percent_of_heat": 1.3}, {"branch": 3, "at": "q = (1/9, 0, 2/13)", "equivalent_wavevectors": 8, "frequency_cm-1": 56, "speed_km_per_s": 4.3, "lifetime_ps": 55, "percent_of_heat": 1.2}], "heat_capacity_weighted_anharmonic_linewidth_percent_of_frequency": 0.52, "cubic_forces_at_classical_thermal_displacements_percent_of_harmonic": 11, "four_phonon_percent_of_heat_carrying_phonons_scattering": 5, "tunnelling_percent_of_conductivity": 0}, "ground_state": {"method": "r²SCAN", "program": "dft", "energy_above_hull_meV_per_atom": 0, "magnetic_order": "none"}, "notes_on_the_results": {"notes": ["Its phonons live so long that scattering by electrons, which is left out, may well dominate. So the conductivity may be several times too high, and fall too fast with temperature.", "The conductivity would be 6% higher without four-phonon scattering, and 2% lower in the relaxation-time approximation.", "Our own correction for the longest sound waves, which phono3py's mesh samples poorly, gives 8% of the conductivity.", "A separate calculation of its harmonic spectrum, by frozen waves, found no imaginary mode at its own wavevectors."]}, "run_times": {"this_property": ["Drawing of randomly displaced supercells: 1 s on 4 vCPUs (AMD EPYC).", "r²SCAN single point, 102 runs: from 11 s (18 atoms, 75 k-points) to 2.9 min (30 atoms, 96 k-points) on 16 vCPUs, summing to 67 min.", "r²SCAN single point, 10 runs (18 atoms): from 58 s (50 k-points) to 2.0 min (60 k-points) on 4 vCPUs (AMD EPYC), summing to 15 min.", "phono3py and FourPhonon, phonon Boltzmann transport with three-phonon scattering and randomly sampled four-phonon processes, after a fit of force constants to given forces (6 atoms, 2,106 three-phonon q-points): 2.0 min on 16 vCPUs (AMD EPYC).", "Together these used 20 vCPU-hours."]}}